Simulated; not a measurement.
{"material": "amorphous La₀.₈Mg₀.₂O₁.₄ on GaN", "family": "amorphous insulators on GaN and silicon carbide", "design": {"channel": "GaN", "host": "La", "guest": "Mg", "share": 0.2, "nitrogen": 0}, "what": "one periodic stack of amorphous La₀.₈Mg₀.₂O₁.₄ and GaN(0001), with two interfaces", "formula": "Ga120La32Mg8H18N120O65", "method": "Quenched from the melt with the learned potential PET-MAD, and partly relaxed in r²SCAN with the channel's inner planes held. The barriers use this stack's line-up, HSE06 edges for the channel, and dielectric-dependent PBE0 edges for the vibrating glass. The channel is two mirrored halves, whose backs are capped with hydrogen and face each other across a gap.", "check_against_measurements": {"summary": "Barriers for holes were compared with 18 photoemission values from three groups, mostly of simple oxides on GaN. A change of insulator within one group's values was 0.63 eV off, against 1.03 eV for predicting no change, but among the metal oxides alone it was hardly better than predicting no change. Barriers for electrons failed the same check (1.6 eV off, no better than no change), and oxynitrides, the interface's own dipole and the other properties are unchecked.", "properties": {"barrier for holes": {"bar": "missed, with an error in a change of 0.63 eV, where 0.5 was allowed and predicting no change gives 1.03", "least_change_taken_as_resolved": "0.65 eV"}}, "failed": {"barrier for electrons": "an error in a change of 1.63 eV, against a bar of 0.50 and 1.60 for predicting no change"}}, "known_limit": "Against 12 measured cases on GaN and SiC, ten of this method's conduction edges were within about 0.8 eV, as often high as low. MgO's was about 3 eV too low, and that of an oxide of Al and Ti 1.5 eV too high. So a change in the barrier for electrons between insulators was no better than predicting none.", "caveats": ["By our own rule, a cell is partly crystallised if its cations' strongest Bragg peak is over half a perfect crystal's. Glassy ones have 0.15 to 0.4 of it, and some lie between.", "The hybrid's gaps of these glasses can miss those of real films by about 2 eV either way. Silica's is 9.9 eV against a measured 8.9 (Afanas'ev and Stesmans, 2000), and MgO's barriers on GaN are 2.3 eV for holes and 0.1 for electrons, against a measured 1.2 and 2.8 (Supardan and colleagues, 2019)."], "against_photoemission": "This very pair wasn't compared. In the check's La₂O₃ on GaN, the barrier for holes is 0.97 eV below one group's measured value. This design may miss by another amount.", "quench_ps": 13.8, "partly_crystallised": false, "strongest_bragg_peak_of_the_cations": 0.31, "barriers_ev": {"electrons": 1.206, "holes": 0.831}, "r2scan_gap_at_one_k_point_ev": 2.225, "largest_force_left_ev_angstrom": 0.244, "structure_from_learned_potential": {"lattice_angstrom": [[9.567, 5.524, 0.0], [-9.567, 5.524, 0.0], [0.0, 0.0, 47.091]], "sites_fractional": [["Ga", 0.9938, 0.492, 0.5846], ["Ga", 0.1715, 0.8325, 0.5964], ["Ga", 0.0063, 0.0013, 0.5967], ["Ga", 0.1653, 0.3479, 0.5971], ["Ga", 0.3315, 0.6602, 0.5871], ["Ga", 0.333, 0.1704, 0.6001], ["Ga", 0.5015, 0.4982, 0.5955], ["Ga", 0.6681, 0.8286, 0.5974], ["Ga", 0.5012, 0.0043, 0.5984], ["Ga", 0.665, 0.3308, 0.595], ["Ga", 0.8453, 0.6689, 0.596], ["Ga", 0.8326, 0.1597, 0.5971], ["N", 0.1641, 0.6621, 0.5809], ["N", 0.3354, 0.0036, 0.5837], ["N", 0.1685, 0.1771, 0.5844], ["N", 0.3366, 0.4982, 0.58], ["N", 0.4986, 0.8325, 0.5836], ["N", 0.4976, 0.3295, 0.5824], ["N", 0.6727, 0.6652, 0.5831], ["N", 0.8341, 0.9944, 0.5829], ["N", 0.668, 0.1637, 0.5826], ["N", 0.8301, 0.4972, 0.58], ["N", 0.0081, 0.8356, 0.5818], ["N", 0.9946, 0.3258, 0.5806], ["Ga", 0.167, 0.669, 0.5383], ["Ga", 0.3345, 0.0021, 0.5418], ["Ga", 0.1677, 0.1678, 0.5421], ["Ga", 0.3338, 0.4972, 0.539], ["Ga", 0.503, 0.8366, 0.5405], ["Ga", 0.4985, 0.3316, 0.5411], ["Ga", 0.6675, 0.6667, 0.5413], ["Ga", 0.834, 0.999, 0.5414], ["Ga", 0.6671, 0.1663, 0.5412], ["Ga", 0.8295, 0.4998, 0.5388], ["Ga", 0.0008, 0.8341, 0.5407], ["Ga", 0.9994, 0.3286, 0.5391], ["N", 0.0, 0.5, 0.5271], ["N", 0.1667, 0.8333, 0.5271], ["N", 0.0, 0.0, 0.5271], ["N", 0.1667, 0.3333, 0.5271], ["N", 0.3333, 0.6667, 0.5271], ["N", 0.3333, 0.1667, 0.5271], ["N", 0.5, 0.5, 0.5271], ["N", 0.6667, 0.8333, 0.5271], ["N", 0.5, 0.0, 0.5271], ["N", 0.6667, 0.3333, 0.5271], ["N", 0.8333, 0.6667, 0.5271], ["N", 0.8333, 0.1667, 0.5271], ["Ga", 0.0, 0.5, 0.4855], ["Ga", 0.1667, 0.8333, 0.4855], ["Ga", 0.0, 0.0, 0.4855], ["Ga", 0.1667, 0.3333, 0.4855], ["Ga", 0.3333, 0.6667, 0.4855], ["Ga", 0.3333, 0.1667, 0.4855], ["Ga", 0.5, 0.5, 0.4855], ["Ga", 0.6667, 0.8333, 0.4855], ["Ga", 0.5, 0.0, 0.4855], ["Ga", 0.6667, 0.3333, 0.4855], ["Ga", 0.8333, 0.6667, 0.4855], ["Ga", 0.8333, 0.1667, 0.4855], ["N", 0.1667, 0.6667, 0.4719], ["N", 0.3333, 1.0, 0.4719], ["N", 0.1667, 0.1667, 0.4719], ["N", 0.3333, 0.5, 0.4719], ["N", 0.5, 0.8333, 0.4719], ["N", 0.5, 0.3333, 0.4719], ["N", 0.6667, 0.6667, 0.4719], ["N", 0.8333, 1.0, 0.4719], ["N", 0.6667, 0.1667, 0.4719], ["N", 0.8333, 0.5, 0.4719], ["N", 0.0, 0.8333, 0.4719], ["N", 1.0, 0.3333, 0.4719], ["Ga", 0.1667, 0.6667, 0.4304], ["Ga", 0.3333, 1.0, 0.4304], ["Ga", 0.1667, 0.1667, 0.4304], ["Ga", 0.3333, 0.5, 0.4304], ["Ga", 0.5, 0.8333, 0.4304], ["Ga", 0.5, 0.3333, 0.4304], ["Ga", 0.6667, 0.6667, 0.4304], ["Ga", 0.8333, 1.0, 0.4304], ["Ga", 0.6667, 0.1667, 0.4304], ["Ga", 0.8333, 0.5, 0.4304], ["Ga", 0.0, 0.8333, 0.4304], ["Ga", 1.0, 0.3333, 0.4304], ["N", 0.0, 0.5, 0.4168], ["N", 0.1667, 0.8333, 0.4168], ["N", 0.0, 0.0, 0.4168], ["N", 0.1667, 0.3333, 0.4168], ["N", 0.3333, 0.6667, 0.4168], ["N", 0.3333, 0.1667, 0.4168], ["N", 0.5, 0.5, 0.4168], ["N", 0.6667, 0.8333, 0.4168], ["N", 0.5, 0.0, 0.4168], ["N", 0.6667, 0.3333, 0.4168], ["N", 0.8333, 0.6667, 0.4168], ["N", 0.8333, 0.1667, 0.4168], ["Ga", 0.0, 0.5, 0.3752], ["Ga", 0.1667, 0.8333, 0.3752], ["Ga", 0.0, 0.0, 0.3752], ["Ga", 0.1667, 0.3333, 0.3752], ["Ga", 0.3333, 0.6667, 0.3752], ["Ga", 0.3333, 0.1667, 0.3752], ["Ga", 0.5, 0.5, 0.3752], ["Ga", 0.6667, 0.8333, 0.3752], ["Ga", 0.5, 0.0, 0.3752], ["Ga", 0.6667, 0.3333, 0.3752], ["Ga", 0.8333, 0.6667, 0.3752], ["Ga", 0.8333, 0.1667, 0.3752], ["N", 0.1667, 0.6667, 0.3616], ["N", 0.3333, 1.0, 0.3616], ["N", 0.1667, 0.1667, 0.3616], ["N", 0.3333, 0.5, 0.3616], ["N", 0.5, 0.8333, 0.3616], ["N", 0.5, 0.3333, 0.3616], ["N", 0.6667, 0.6667, 0.3616], ["N", 0.8333, 1.0, 0.3616], ["N", 0.6667, 0.1667, 0.3616], ["N", 0.8333, 0.5, 0.3616], ["N", 0.0, 0.8333, 0.3616], ["N", 1.0, 0.3333, 0.3616], ["H", 0.3333, 1.0, 0.34], ["H", 0.1667, 0.1667, 0.34], ["H", 0.3333, 0.5, 0.34], ["H", 0.5, 0.8333, 0.34], ["H", 0.6667, 0.6667, 0.34], ["H", 0.6667, 0.1667, 0.34], ["H", 0.8333, 0.5, 0.34], ["H", 0.0, 0.8333, 0.34], ["H", 1.0, 0.3333, 0.34], ["Ga", 0.9994, 0.5002, 0.0018], ["Ga", 0.1666, 0.8302, 0.9999], ["Ga", 0.0032, 0.9961, 0.0017], ["Ga", 0.161, 0.3265, 0.0014], ["Ga", 0.3363, 0.6636, 0.9995], ["Ga", 0.3298, 0.1642, 0.9999], ["Ga", 0.5031, 0.4951, 0.0016], ["Ga", 0.6642, 0.8271, 0.9991], ["Ga", 0.4965, 0.9984, 0.9992], ["Ga", 0.6684, 0.3321, 0.0005], ["Ga", 0.8329, 0.6635, 0.999], ["Ga", 0.8281, 0.163, 0.9997], ["N", 0.1707, 0.6652, 0.0134], ["N", 0.3307, 0.9978, 0.0133], ["N", 0.1655, 0.1644, 0.0145], ["N", 0.332, 0.4953, 0.0131], ["N", 0.5001, 0.8319, 0.0125], ["N", 0.4994, 0.3273, 0.014], ["N", 0.6678, 0.6652, 0.0136], ["N", 0.8318, 0.996, 0.0126], ["N", 0.6637, 0.1629, 0.0134], ["N", 0.8324, 0.4992, 0.0141], ["N", 0.9993, 0.8278, 0.0139], ["N", 0.9957, 0.3295, 0.0138], ["Ga", 0.1677, 0.667, 0.0552], ["Ga", 0.3331, 0.9998, 0.0549], ["Ga", 0.167, 0.1665, 0.0558], ["Ga", 0.3332, 0.4998, 0.0551], ["Ga", 0.5003, 0.8334, 0.0547], ["Ga", 0.4999, 0.3321, 0.0553], ["Ga", 0.6676, 0.6671, 0.0551], ["Ga", 0.8329, 0.9995, 0.0547], ["Ga", 0.6663, 0.1661, 0.0551], ["Ga", 0.8329, 0.5002, 0.0554], ["Ga", 0.9999, 0.8321, 0.0553], ["Ga", 0.9992, 0.3325, 0.0554], ["N", 0.0, 0.5, 0.0687], ["N", 0.1667, 0.8333, 0.0687], ["N", 0.0, 0.0, 0.0687], ["N", 0.1667, 0.3333, 0.0687], ["N", 0.3333, 0.6667, 0.0687], ["N", 0.3333, 0.1667, 0.0687], ["N", 0.5, 0.5, 0.0687], ["N", 0.6667, 0.8333, 0.0687], ["N", 0.5, 0.0, 0.0687], ["N", 0.6667, 0.3333, 0.0687], ["N", 0.8333, 0.6667, 0.0687], ["N", 0.8333, 0.1667, 0.0687], ["Ga", 0.0, 0.5, 0.1103], ["Ga", 0.1667, 0.8333, 0.1103], ["Ga", 0.0, 0.0, 0.1103], ["Ga", 0.1667, 0.3333, 0.1103], ["Ga", 0.3333, 0.6667, 0.1103], ["Ga", 0.3333, 0.1667, 0.1103], ["Ga", 0.5, 0.5, 0.1103], ["Ga", 0.6667, 0.8333, 0.1103], ["Ga", 0.5, 0.0, 0.1103], ["Ga", 0.6667, 0.3333, 0.1103], ["Ga", 0.8333, 0.6667, 0.1103], ["Ga", 0.8333, 0.1667, 0.1103], ["N", 0.1667, 0.6667, 0.1239], ["N", 0.3333, 1.0, 0.1239], ["N", 0.1667, 0.1667, 0.1239], ["N", 0.3333, 0.5, 0.1239], ["N", 0.5, 0.8333, 0.1239], ["N", 0.5, 0.3333, 0.1239], ["N", 0.6667, 0.6667, 0.1239], ["N", 0.8333, 1.0, 0.1239], ["N", 0.6667, 0.1667, 0.1239], ["N", 0.8333, 0.5, 0.1239], ["N", 0.0, 0.8333, 0.1239], ["N", 1.0, 0.3333, 0.1239], ["Ga", 0.1667, 0.6667, 0.1655], ["Ga", 0.3333, 1.0, 0.1655], ["Ga", 0.1667, 0.1667, 0.1655], ["Ga", 0.3333, 0.5, 0.1655], ["Ga", 0.5, 0.8333, 0.1655], ["Ga", 0.5, 0.3333, 0.1655], ["Ga", 0.6667, 0.6667, 0.1655], ["Ga", 0.8333, 1.0, 0.1655], ["Ga", 0.6667, 0.1667, 0.1655], ["Ga", 0.8333, 0.5, 0.1655], ["Ga", 0.0, 0.8333, 0.1655], ["Ga", 1.0, 0.3333, 0.1655], ["N", 0.0, 0.5, 0.179], ["N", 0.1667, 0.8333, 0.179], ["N", 0.0, 0.0, 0.179], ["N", 0.1667, 0.3333, 0.179], ["N", 0.3333, 0.6667, 0.179], ["N", 0.3333, 0.1667, 0.179], ["N", 0.5, 0.5, 0.179], ["N", 0.6667, 0.8333, 0.179], ["N", 0.5, 0.0, 0.179], ["N", 0.6667, 0.3333, 0.179], ["N", 0.8333, 0.6667, 0.179], ["N", 0.8333, 0.1667, 0.179], ["Ga", 0.0, 0.5, 0.2206], ["Ga", 0.1667, 0.8333, 0.2206], ["Ga", 0.0, 0.0, 0.2206], ["Ga", 0.1667, 0.3333, 0.2206], ["Ga", 0.3333, 0.6667, 0.2206], ["Ga", 0.3333, 0.1667, 0.2206], ["Ga", 0.5, 0.5, 0.2206], ["Ga", 0.6667, 0.8333, 0.2206], ["Ga", 0.5, 0.0, 0.2206], ["Ga", 0.6667, 0.3333, 0.2206], ["Ga", 0.8333, 0.6667, 0.2206], ["Ga", 0.8333, 0.1667, 0.2206], ["N", 0.1667, 0.6667, 0.2342], ["N", 0.3333, 1.0, 0.2342], ["N", 0.1667, 0.1667, 0.2342], ["N", 0.3333, 0.5, 0.2342], ["N", 0.5, 0.8333, 0.2342], ["N", 0.5, 0.3333, 0.2342], ["N", 0.6667, 0.6667, 0.2342], ["N", 0.8333, 1.0, 0.2342], ["N", 0.6667, 0.1667, 0.2342], ["N", 0.8333, 0.5, 0.2342], ["N", 0.0, 0.8333, 0.2342], ["N", 1.0, 0.3333, 0.2342], ["H", 0.3333, 1.0, 0.2559], ["H", 0.1667, 0.1667, 0.2559], ["H", 0.3333, 0.5, 0.2559], ["H", 0.5, 0.8333, 0.2559], ["H", 0.6667, 0.6667, 0.2559], ["H", 0.6667, 0.1667, 0.2559], ["H", 0.8333, 0.5, 0.2559], ["H", 0.0, 0.8333, 0.2559], ["H", 1.0, 0.3333, 0.2559], ["O", 0.0217, 0.9836, 0.635], ["O", 0.6295, 0.3846, 0.9012], ["O", 0.009, 0.992, 0.9622], ["La", 0.8477, 0.9606, 0.6642], ["O", 0.114, 0.0064, 0.7477], ["O", 0.909, 0.028, 0.9112], ["La", 0.0647, 0.6815, 0.7972], ["O", 0.626, 0.1057, 0.8991], ["O", 0.7804, 0.8781, 0.7441], ["La", 0.8324, 0.4822, 0.927], ["Mg", 0.6398, 0.8189, 0.7769], ["La", 0.0491, 0.5745, 0.6537], ["O", 0.1594, 0.2004, 0.7034], ["O", 0.5061, 0.4936, 0.9629], ["La", 0.9793, 0.1198, 0.7404], ["O", 0.8566, 0.2445, 0.7537], ["O", 0.9523, 0.0851, 0.7965], ["O", 0.0012, 0.4979, 0.9625], ["O", 0.6196, 0.2138, 0.7106], ["La", 0.8205, 0.4165, 0.7306], ["O", 0.7555, 0.03, 0.8436], ["O", 0.6042, 0.237, 0.8024], ["O", 0.673, 0.8309, 0.9585], ["O", 0.1526, 0.3239, 0.9612], ["O", 0.4747, 0.4552, 0.6914], ["Mg", 0.3339, 0.4711, 0.9498], ["La", 0.5302, 0.8154, 0.8514], ["O", 0.3347, 0.1618, 0.8617], ["La", 0.0913, 0.4792, 0.8577], ["O", 0.1208, 0.9439, 0.9076], ["O", 0.341, 0.4037, 0.9121], ["O", 0.6254, 0.9881, 0.7812], ["O", 0.6515, 0.7565, 0.8149], ["O", 0.3124, 0.1606, 0.6394], ["Mg", 0.1744, 0.962, 0.6521], ["O", 0.116, 0.2686, 0.8577], ["La", 0.6378, 0.0317, 0.7311], ["Mg", 0.8301, 0.9267, 0.8234], ["La", 0.5926, 0.6472, 0.7206], ["La", 0.8562, 0.1659, 0.8825], ["O", 0.9991, 0.4099, 0.9089], ["O", 0.8614, 0.6989, 0.9031], ["O", 0.8845, 0.6462, 0.6326], ["O", 0.6789, 0.3375, 0.961], ["O", 0.154, 0.8129, 0.9607], ["O", 0.1721, 0.4426, 0.6308], ["Mg", 0.9392, 0.8949, 0.8897], ["La", 0.9597, 0.7948, 0.7266], ["O", 0.822, 0.0983, 0.698], ["O", 0.705, 0.5353, 0.7441], ["La", 0.3008, 0.1063, 0.7182], ["O", 0.1961, 0.9301, 0.8133], ["O", 0.5914, 0.4444, 0.8424], ["O", 0.5146, 0.8237, 0.7007], ["La", 0.5982, 0.4413, 0.7926], ["Mg", 0.8481, 0.9989, 0.9508], ["La", 0.2816, 0.3423, 0.6633], ["La", 0.7012, 0.1986, 0.6642], ["O", 0.3495, 0.6542, 0.9585], ["O", 0.1536, 0.9166, 0.6929], ["O", 0.3337, 0.7948, 0.8958], ["La", 0.5435, 0.8972, 0.9255], ["O", 0.4658, 0.6572, 0.7582], ["Mg", 0.9913, 0.3311, 0.9483], ["O", 0.8386, 0.6657, 0.9594], ["La", 0.1871, 0.6715, 0.9332], ["O", 0.2905, 0.7402, 0.7838], ["O", 0.8336, 0.1588, 0.9599], ["O", 0.7957, 0.7443, 0.6895], ["O", 0.4819, 0.491, 0.6337], ["O", 0.3176, 0.1683, 0.9605], ["La", 0.4176, 0.9912, 0.7928], ["O", 0.6007, 0.7601, 0.8938], ["O", 0.1987, 0.8091, 0.6342], ["O", 0.517, 0.0019, 0.6374], ["La", 0.5838, 0.2268, 0.8568], ["O", 0.3375, 0.3367, 0.8021], ["La", 0.2883, 0.73, 0.7313], ["La", 0.8182, 0.6288, 0.8517], ["O", 0.6766, 0.3436, 0.6334], ["O", 0.042, 0.6478, 0.743], ["La", 0.5004, 0.1932, 0.934], ["La", 0.4333, 0.7824, 0.6562], ["La", 0.1653, 0.1607, 0.9263], ["O", 0.487, 0.0026, 0.9599], ["O", 0.8362, 0.3261, 0.8509], ["La", 0.6429, 0.634, 0.9281], ["O", 0.4491, 0.9736, 0.8422], ["O", 0.8505, 0.158, 0.6355], ["O", 0.8281, 0.5871, 0.8046], ["O", 0.6509, 0.8168, 0.6363], ["La", 0.8226, 0.2094, 0.8037], ["La", 0.3765, 0.3975, 0.8652], ["La", 0.1533, 0.1232, 0.8211], ["O", 0.0705, 0.4634, 0.8071], ["La", 0.3025, 0.5311, 0.7954], ["O", 0.0551, 0.6687, 0.8501], ["La", 0.6828, 0.5307, 0.66], ["La", 0.2302, 0.9038, 0.8652], ["O", 0.3876, 0.9626, 0.7402], ["Mg", 0.0074, 0.8334, 0.9434], ["O", 0.9458, 0.8877, 0.8488], ["O", 0.3372, 0.5785, 0.8432], ["O", 0.2282, 0.64, 0.6837], ["O", 0.8575, 0.4566, 0.6826]]}, "structure_after_r2scan": {"lattice_angstrom": [[9.567, 5.524, 0.0], [-9.567, 5.524, 0.0], [0.0, 0.0, 47.091]], "sites_fractional": [["Ga", 0.9956, 0.4947, 0.5852], ["Ga", 0.1712, 0.8344, 0.5961], ["Ga", 0.0033, 0.0007, 0.5975], ["Ga", 0.1691, 0.3506, 0.5938], ["Ga", 0.3158, 0.6418, 0.594], ["Ga", 0.3328, 0.1709, 0.6006], ["Ga", 0.501, 0.4979, 0.5952], ["Ga", 0.6611, 0.8264, 0.5984], ["Ga", 0.4985, 0.0007, 0.5989], ["Ga", 0.6639, 0.3318, 0.5957], ["Ga", 0.8425, 0.671, 0.5964], ["Ga", 0.8324, 0.1621, 0.5977], ["N", 0.1633, 0.6649, 0.5806], ["N", 0.3352, 0.0052, 0.5838], ["N", 0.1669, 0.1755, 0.5844], ["N", 0.34, 0.4976, 0.5785], ["N", 0.4878, 0.8232, 0.5851], ["N", 0.4969, 0.3291, 0.5824], ["N", 0.6712, 0.6665, 0.5831], ["N", 0.8305, 0.9943, 0.5837], ["N", 0.6664, 0.1634, 0.5832], ["N", 0.8305, 0.4987, 0.5808], ["N", 0.0066, 0.8369, 0.5819], ["N", 0.9946, 0.327, 0.5805], ["Ga", 0.1688, 0.6696, 0.5391], ["Ga", 0.3347, 0.0024, 0.542], ["Ga", 0.1676, 0.1675, 0.5421], ["Ga", 0.335, 0.5, 0.5387], ["Ga", 0.499, 0.8328, 0.5421], ["Ga", 0.4981, 0.3318, 0.5413], ["Ga", 0.6672, 0.6671, 0.5415], ["Ga", 0.8331, 0.9986, 0.5419], ["Ga", 0.6665, 0.1658, 0.5416], ["Ga", 0.8298, 0.5, 0.5394], ["Ga", 0.0009, 0.8341, 0.541], ["Ga", 0.9989, 0.3291, 0.539], ["N", 0.0, 0.5, 0.5271], ["N", 0.1667, 0.8333, 0.5271], ["N", 0.0, 0.0, 0.5271], ["N", 0.1667, 0.3333, 0.5271], ["N", 0.3333, 0.6667, 0.5271], ["N", 0.3333, 0.1667, 0.5271], ["N", 0.5, 0.5, 0.5271], ["N", 0.6667, 0.8333, 0.5271], ["N", 0.5, 0.0, 0.5271], ["N", 0.6667, 0.3333, 0.5271], ["N", 0.8333, 0.6667, 0.5271], ["N", 0.8333, 0.1667, 0.5271], ["Ga", 0.0, 0.5, 0.4855], ["Ga", 0.1667, 0.8333, 0.4855], ["Ga", 0.0, 0.0, 0.4855], ["Ga", 0.1667, 0.3333, 0.4855], ["Ga", 0.3333, 0.6667, 0.4855], ["Ga", 0.3333, 0.1667, 0.4855], ["Ga", 0.5, 0.5, 0.4855], ["Ga", 0.6667, 0.8333, 0.4855], ["Ga", 0.5, 0.0, 0.4855], ["Ga", 0.6667, 0.3333, 0.4855], ["Ga", 0.8333, 0.6667, 0.4855], ["Ga", 0.8333, 0.1667, 0.4855], ["N", 0.1667, 0.6667, 0.4719], ["N", 0.3333, 1.0, 0.4719], ["N", 0.1667, 0.1667, 0.4719], ["N", 0.3333, 0.5, 0.4719], ["N", 0.5, 0.8333, 0.4719], ["N", 0.5, 0.3333, 0.4719], ["N", 0.6667, 0.6667, 0.4719], ["N", 0.8333, 1.0, 0.4719], ["N", 0.6667, 0.1667, 0.4719], ["N", 0.8333, 0.5, 0.4719], ["N", 0.0, 0.8333, 0.4719], ["N", 1.0, 0.3333, 0.4719], ["Ga", 0.1667, 0.6667, 0.4304], ["Ga", 0.3333, 1.0, 0.4304], ["Ga", 0.1667, 0.1667, 0.4304], ["Ga", 0.3333, 0.5, 0.4304], ["Ga", 0.5, 0.8333, 0.4304], ["Ga", 0.5, 0.3333, 0.4304], ["Ga", 0.6667, 0.6667, 0.4304], ["Ga", 0.8333, 1.0, 0.4304], ["Ga", 0.6667, 0.1667, 0.4304], ["Ga", 0.8333, 0.5, 0.4304], ["Ga", 0.0, 0.8333, 0.4304], ["Ga", 1.0, 0.3333, 0.4304], ["N", 0.0, 0.5, 0.4168], ["N", 0.1667, 0.8333, 0.4168], ["N", 0.0, 0.0, 0.4168], ["N", 0.1667, 0.3333, 0.4168], ["N", 0.3333, 0.6667, 0.4168], ["N", 0.3333, 0.1667, 0.4168], ["N", 0.5, 0.5, 0.4168], ["N", 0.6667, 0.8333, 0.4168], ["N", 0.5, 0.0, 0.4168], ["N", 0.6667, 0.3333, 0.4168], ["N", 0.8333, 0.6667, 0.4168], ["N", 0.8333, 0.1667, 0.4168], ["Ga", 0.0, 0.5, 0.3752], ["Ga", 0.1667, 0.8333, 0.3752], ["Ga", 0.0, 0.0, 0.3752], ["Ga", 0.1667, 0.3333, 0.3752], ["Ga", 0.3333, 0.6667, 0.3752], ["Ga", 0.3333, 0.1667, 0.3752], ["Ga", 0.5, 0.5, 0.3752], ["Ga", 0.6667, 0.8333, 0.3752], ["Ga", 0.5, 0.0, 0.3752], ["Ga", 0.6667, 0.3333, 0.3752], ["Ga", 0.8333, 0.6667, 0.3752], ["Ga", 0.8333, 0.1667, 0.3752], ["N", 0.1667, 0.6667, 0.3616], ["N", 0.3333, 1.0, 0.3616], ["N", 0.1667, 0.1667, 0.3616], ["N", 0.3333, 0.5, 0.3616], ["N", 0.5, 0.8333, 0.3616], ["N", 0.5, 0.3333, 0.3616], ["N", 0.6667, 0.6667, 0.3616], ["N", 0.8333, 1.0, 0.3616], ["N", 0.6667, 0.1667, 0.3616], ["N", 0.8333, 0.5, 0.3616], ["N", 0.0, 0.8333, 0.3616], ["N", 1.0, 0.3333, 0.3616], ["H", 0.3333, 1.0, 0.34], ["H", 0.1667, 0.1667, 0.34], ["H", 0.3333, 0.5, 0.34], ["H", 0.5, 0.8333, 0.34], ["H", 0.6667, 0.6667, 0.34], ["H", 0.6667, 0.1667, 0.34], ["H", 0.8333, 0.5, 0.34], ["H", 0.0, 0.8333, 0.34], ["H", 1.0, 0.3333, 0.34], ["Ga", 0.001, 0.5054, 0.0015], ["Ga", 0.1674, 0.8345, 0.9997], ["Ga", 0.0047, 0.0013, 0.0014], ["Ga", 0.1624, 0.3314, 0.0011], ["Ga", 0.3374, 0.67, 0.9996], ["Ga", 0.3315, 0.169, 0.9995], ["Ga", 0.5052, 0.5003, 0.0011], ["Ga", 0.6664, 0.8326, 0.9983], ["Ga", 0.4987, 0.0041, 0.9995], ["Ga", 0.6713, 0.3376, 0.0004], ["Ga", 0.8341, 0.6685, 0.9987], ["Ga", 0.8301, 0.1687, 0.0001], ["N", 0.172, 0.6701, 0.0137], ["N", 0.3316, 0.0022, 0.0134], ["N", 0.1675, 0.1695, 0.0145], ["N", 0.3336, 0.5004, 0.013], ["N", 0.5026, 0.837, 0.0126], ["N", 0.5015, 0.3323, 0.0138], ["N", 0.6694, 0.6705, 0.0135], ["N", 0.8333, 0.0006, 0.0127], ["N", 0.6657, 0.1683, 0.0138], ["N", 0.8345, 0.5046, 0.0142], ["N", 0.0006, 0.8328, 0.0138], ["N", 0.998, 0.3349, 0.014], ["Ga", 0.1678, 0.6676, 0.055], ["Ga", 0.333, 0.0003, 0.0547], ["Ga", 0.1672, 0.1671, 0.0555], ["Ga", 0.3333, 0.5002, 0.0548], ["Ga", 0.5008, 0.8341, 0.0545], ["Ga", 0.5001, 0.3327, 0.055], ["Ga", 0.6679, 0.6679, 0.0548], ["Ga", 0.8329, 0.9998, 0.0545], ["Ga", 0.6664, 0.1669, 0.055], ["Ga", 0.8331, 0.5009, 0.0552], ["Ga", 0.9999, 0.8326, 0.055], ["Ga", 0.9995, 0.3333, 0.0552], ["N", 0.0, 0.5, 0.0687], ["N", 0.1667, 0.8333, 0.0687], ["N", 0.0, 0.0, 0.0687], ["N", 0.1667, 0.3333, 0.0687], ["N", 0.3333, 0.6667, 0.0687], ["N", 0.3333, 0.1667, 0.0687], ["N", 0.5, 0.5, 0.0687], ["N", 0.6667, 0.8333, 0.0687], ["N", 0.5, 0.0, 0.0687], ["N", 0.6667, 0.3333, 0.0687], ["N", 0.8333, 0.6667, 0.0687], ["N", 0.8333, 0.1667, 0.0687], ["Ga", 0.0, 0.5, 0.1103], ["Ga", 0.1667, 0.8333, 0.1103], ["Ga", 0.0, 0.0, 0.1103], ["Ga", 0.1667, 0.3333, 0.1103], ["Ga", 0.3333, 0.6667, 0.1103], ["Ga", 0.3333, 0.1667, 0.1103], ["Ga", 0.5, 0.5, 0.1103], ["Ga", 0.6667, 0.8333, 0.1103], ["Ga", 0.5, 0.0, 0.1103], ["Ga", 0.6667, 0.3333, 0.1103], ["Ga", 0.8333, 0.6667, 0.1103], ["Ga", 0.8333, 0.1667, 0.1103], ["N", 0.1667, 0.6667, 0.1239], ["N", 0.3333, 1.0, 0.1239], ["N", 0.1667, 0.1667, 0.1239], ["N", 0.3333, 0.5, 0.1239], ["N", 0.5, 0.8333, 0.1239], ["N", 0.5, 0.3333, 0.1239], ["N", 0.6667, 0.6667, 0.1239], ["N", 0.8333, 1.0, 0.1239], ["N", 0.6667, 0.1667, 0.1239], ["N", 0.8333, 0.5, 0.1239], ["N", 0.0, 0.8333, 0.1239], ["N", 1.0, 0.3333, 0.1239], ["Ga", 0.1667, 0.6667, 0.1655], ["Ga", 0.3333, 1.0, 0.1655], ["Ga", 0.1667, 0.1667, 0.1655], ["Ga", 0.3333, 0.5, 0.1655], ["Ga", 0.5, 0.8333, 0.1655], ["Ga", 0.5, 0.3333, 0.1655], ["Ga", 0.6667, 0.6667, 0.1655], ["Ga", 0.8333, 1.0, 0.1655], ["Ga", 0.6667, 0.1667, 0.1655], ["Ga", 0.8333, 0.5, 0.1655], ["Ga", 0.0, 0.8333, 0.1655], ["Ga", 1.0, 0.3333, 0.1655], ["N", 0.0, 0.5, 0.179], ["N", 0.1667, 0.8333, 0.179], ["N", 0.0, 0.0, 0.179], ["N", 0.1667, 0.3333, 0.179], ["N", 0.3333, 0.6667, 0.179], ["N", 0.3333, 0.1667, 0.179], ["N", 0.5, 0.5, 0.179], ["N", 0.6667, 0.8333, 0.179], ["N", 0.5, 0.0, 0.179], ["N", 0.6667, 0.3333, 0.179], ["N", 0.8333, 0.6667, 0.179], ["N", 0.8333, 0.1667, 0.179], ["Ga", 0.0, 0.5, 0.2206], ["Ga", 0.1667, 0.8333, 0.2206], ["Ga", 0.0, 0.0, 0.2206], ["Ga", 0.1667, 0.3333, 0.2206], ["Ga", 0.3333, 0.6667, 0.2206], ["Ga", 0.3333, 0.1667, 0.2206], ["Ga", 0.5, 0.5, 0.2206], ["Ga", 0.6667, 0.8333, 0.2206], ["Ga", 0.5, 0.0, 0.2206], ["Ga", 0.6667, 0.3333, 0.2206], ["Ga", 0.8333, 0.6667, 0.2206], ["Ga", 0.8333, 0.1667, 0.2206], ["N", 0.1667, 0.6667, 0.2342], ["N", 0.3333, 1.0, 0.2342], ["N", 0.1667, 0.1667, 0.2342], ["N", 0.3333, 0.5, 0.2342], ["N", 0.5, 0.8333, 0.2342], ["N", 0.5, 0.3333, 0.2342], ["N", 0.6667, 0.6667, 0.2342], ["N", 0.8333, 1.0, 0.2342], ["N", 0.6667, 0.1667, 0.2342], ["N", 0.8333, 0.5, 0.2342], ["N", 0.0, 0.8333, 0.2342], ["N", 1.0, 0.3333, 0.2342], ["H", 0.3333, 1.0, 0.2559], ["H", 0.1667, 0.1667, 0.2559], ["H", 0.3333, 0.5, 0.2559], ["H", 0.5, 0.8333, 0.2559], ["H", 0.6667, 0.6667, 0.2559], ["H", 0.6667, 0.1667, 0.2559], ["H", 0.8333, 0.5, 0.2559], ["H", 0.0, 0.8333, 0.2559], ["H", 1.0, 0.3333, 0.2559], ["O", 0.0193, 0.9888, 0.6359], ["O", 0.6284, 0.405, 0.9034], ["O", 0.0117, 0.0025, 0.9623], ["La", 0.8444, 0.9739, 0.6644], ["O", 0.0969, 0.022, 0.7476], ["O", 0.9267, 0.0645, 0.9116], ["La", 0.0559, 0.7051, 0.7964], ["O", 0.6243, 0.119, 0.9002], ["O", 0.7693, 0.8889, 0.7459], ["La", 0.836, 0.5026, 0.9268], ["Mg", 0.6466, 0.828, 0.7812], ["La", 0.034, 0.585, 0.6531], ["O", 0.1365, 0.199, 0.699], ["O", 0.508, 0.5065, 0.9627], ["La", 0.9609, 0.1296, 0.7415], ["O", 0.8392, 0.2547, 0.7535], ["O", 0.9511, 0.1169, 0.7958], ["O", 0.0039, 0.5069, 0.9627], ["O", 0.6084, 0.2245, 0.7092], ["La", 0.803, 0.4265, 0.7308], ["O", 0.7492, 0.0664, 0.843], ["O", 0.5974, 0.2601, 0.8018], ["O", 0.6762, 0.8429, 0.9579], ["O", 0.1546, 0.3346, 0.961], ["O", 0.451, 0.4623, 0.6919], ["Mg", 0.3355, 0.4859, 0.9501], ["La", 0.5274, 0.844, 0.8516], ["O", 0.3262, 0.1887, 0.8641], ["La", 0.0813, 0.5114, 0.8569], ["O", 0.1238, 0.9594, 0.9084], ["O", 0.3474, 0.4375, 0.9112], ["O", 0.6086, 0.9849, 0.7827], ["O", 0.6781, 0.7896, 0.8206], ["O", 0.3093, 0.166, 0.6397], ["Mg", 0.1724, 0.9675, 0.6533], ["O", 0.1082, 0.3025, 0.8558], ["La", 0.6196, 0.0399, 0.7327], ["Mg", 0.8378, 0.9744, 0.8254], ["La", 0.5669, 0.6576, 0.7222], ["La", 0.8581, 0.1915, 0.8825], ["O", 0.0012, 0.4296, 0.9087], ["O", 0.8589, 0.7225, 0.9031], ["O", 0.873, 0.6594, 0.634], ["O", 0.6869, 0.3495, 0.9613], ["O", 0.1535, 0.8182, 0.9608], ["O", 0.1995, 0.4979, 0.6243], ["Mg", 0.9434, 0.921, 0.891], ["La", 0.9256, 0.801, 0.729], ["O", 0.7987, 0.0983, 0.6981], ["O", 0.6954, 0.5556, 0.7413], ["La", 0.287, 0.1218, 0.7184], ["O", 0.1956, 0.9541, 0.8125], ["O", 0.5847, 0.4739, 0.8427], ["O", 0.4854, 0.8262, 0.7039], ["La", 0.5855, 0.4742, 0.7916], ["Mg", 0.8532, 0.0127, 0.9501], ["La", 0.273, 0.3489, 0.6621], ["La", 0.6946, 0.2079, 0.6648], ["O", 0.3492, 0.6668, 0.9591], ["O", 0.1606, 0.9128, 0.6949], ["O", 0.3308, 0.8074, 0.8948], ["La", 0.5422, 0.9084, 0.9256], ["O", 0.499, 0.6356, 0.7689], ["Mg", 0.9914, 0.3408, 0.9475], ["O", 0.8394, 0.6756, 0.9594], ["La", 0.1874, 0.6789, 0.9321], ["O", 0.274, 0.7458, 0.7761], ["O", 0.8366, 0.1695, 0.9608], ["O", 0.7726, 0.7545, 0.6907], ["O", 0.4758, 0.4932, 0.6333], ["O", 0.322, 0.1806, 0.9606], ["La", 0.4161, 0.0131, 0.7931], ["O", 0.6097, 0.7861, 0.8923], ["O", 0.194, 0.8159, 0.6344], ["O", 0.514, 0.0061, 0.6381], ["La", 0.581, 0.2574, 0.8565], ["O", 0.3297, 0.3595, 0.8032], ["La", 0.2459, 0.7683, 0.726], ["La", 0.8045, 0.6776, 0.8484], ["O", 0.6747, 0.3557, 0.6337], ["O", 0.0114, 0.658, 0.7428], ["La", 0.5088, 0.2072, 0.9341], ["La", 0.4245, 0.7862, 0.6575], ["La", 0.177, 0.1792, 0.9254], ["O", 0.4919, 0.0155, 0.9607], ["O", 0.8303, 0.3542, 0.8525], ["La", 0.6353, 0.6397, 0.9255], ["O", 0.4452, 0.0016, 0.8429], ["O", 0.8576, 0.176, 0.636], ["O", 0.8206, 0.6231, 0.8023], ["O", 0.6454, 0.8196, 0.6374], ["La", 0.8201, 0.2445, 0.8045], ["La", 0.3639, 0.4247, 0.8633], ["La", 0.1514, 0.1448, 0.8205], ["O", 0.0471, 0.4844, 0.8063], ["La", 0.2804, 0.5434, 0.7933], ["O", 0.0435, 0.6995, 0.8489], ["La", 0.6724, 0.541, 0.6614], ["La", 0.2261, 0.9268, 0.8651], ["O", 0.3812, 0.9991, 0.7415], ["Mg", 0.0095, 0.8448, 0.9432], ["O", 0.9596, 0.9406, 0.8503], ["O", 0.3299, 0.6113, 0.8396], ["O", 0.211, 0.6392, 0.6825], ["O", 0.8478, 0.4704, 0.6827]]}, "definitions": "The barrier for holes is the channel's valence edge less the insulator's, and that for electrons is the insulator's conduction edge less the channel's. By our own rule, the glass's valence edge passes over one filled level for every 20 anions, which in oxides usually puts it 0.2 to 0.7 eV under the highest, and with nitrogen can put it further. Its conduction edge passes over up to as many empty levels that are spread over fewer than ten atoms.", "run_times": ["r²SCAN and HSE06 on the channel's crystal (4 atoms): 11 s on 16 vCPUs (Intel Xeon).", "melt, quench and vibrations of the glass with PET-MAD, 6 runs (96 atoms): 672 to 782 s each on 4 vCPUs (Intel Xeon).", "r²SCAN relaxation of the glass in the DFT code, 6 runs (96 atoms): 94 to 1,003 s each on 16 vCPUs (AMD EPYC).", "levels of the glass in the DFT code, once with HSE06 and twice with dielectric-dependent PBE0, 6 runs (96 atoms): 298 to 543 s each on 16 vCPUs (AMD EPYC, Intel Xeon).", "melt and quench of the insulator on the channel with PET-MAD, 10 runs (273 atoms): 1,064 to 3,438 s each on 16 vCPUs (AMD EPYC).", "r²SCAN relaxation of the stack in the DFT code, 10 runs (363 atoms): 436 to 802 s each on 16 vCPUs (AMD EPYC, Intel Xeon)."]}